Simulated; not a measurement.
{"formula": "AgZn5", "space_group": "Amm2", "property": "electric field gradients and quadrupole couplings", "method": {"name": "r²SCAN", "program": "dft", "known_error": "In our tests on 74 crystals, 83 quadrupole couplings of various elements lay typically 10% from the measured ones, and within 25% four times in five, though small ones can be far off."}, "notes": ["The gradients are for atoms at rest. Vzz is the tensor's principal value of largest size. A coupling is the size of eQVzz/h, for the isotope's tabulated quadrupole moment Q (Stone, IAEA, INDC(NDS)-0833, 2021). A site's number counts its element's sites in the structure's order."], "caution": "Some of these results are doubtful; see the notes after them.", "structure": {"cell": {"a": 4.332, "b": 2.82, "c": 14.336}, "sites": [["Ag", "2a", 0, 0, 0], ["Zn", "2a", 0, 0, 0.3303], ["Zn", "2a", 0, 0, 0.6675], ["Zn", "2b", 0.5, 0, 0.113], ["Zn", "2b", 0.5, 0, 0.44], ["Zn", "2b", 0.5, 0, 0.7771]], "relaxed_in": "r²SCAN", "starting_structure": "a calculated one from the Alexandria database"}, "values": {"sites": {"Ag": {"Vzz_1e21_V_per_m2": 1.68, "asymmetry": 0.98}, "Zn1": {"Vzz_1e21_V_per_m2": 1.39, "asymmetry": 0.31, "Vzz_axis": "along b (towards a neighbouring Zn)", "isotope": "67Zn", "quadrupole_coupling_size_MHz": 4.09, "highest_NQR_line_MHz": 1.2}, "Zn2": {"Vzz_1e21_V_per_m2": 0.83, "asymmetry": 0.62, "Vzz_axis": "along b (towards a neighbouring Zn)", "isotope": "67Zn", "quadrupole_coupling_size_MHz": 2.45, "highest_NQR_line_MHz": 0.691}, "Zn3": {"Vzz_1e21_V_per_m2": -1.68, "asymmetry": 0.72, "Vzz_axis": "along a", "isotope": "67Zn", "quadrupole_coupling_size_MHz": 4.97, "highest_NQR_line_MHz": 1.38}, "Zn4": {"Vzz_1e21_V_per_m2": -1.8, "asymmetry": 0.03, "Vzz_axis": "along a", "isotope": "67Zn", "quadrupole_coupling_size_MHz": 5.3, "highest_NQR_line_MHz": 1.59}, "Zn5": {"Vzz_1e21_V_per_m2": 0.87, "asymmetry": 0.17, "Vzz_axis": "along b (towards a neighbouring Zn)", "isotope": "67Zn", "quadrupole_coupling_size_MHz": 2.57, "highest_NQR_line_MHz": 0.765}}}, "ground_state": {"method": "r²SCAN", "program": "dft", "energy_above_hull_meV_per_atom": 8, "magnetic_order": "none"}, "notes_on_the_results": {"notes": ["At Zn1, a coarser mesh of k-points changes the gradient by 12%.", "At Zn2, a coarser mesh of k-points changes the gradient by 18%.", "At Zn3, a coarser mesh of k-points changes the gradient by 8%.", "At Zn4, a coarser mesh of k-points changes the gradient by 8%.", "At Zn5, a coarser mesh of k-points changes the gradient by 17%.", "At Ag, a coarser mesh of k-points may change the gradient by up to a quarter, or by 0.04 × 10²¹ V/m² where it is small.", "Where the asymmetry is near 1, Vzz's sign and axis say little.", "The remaining notes are on the crystal's structure and ground state.", "The crystal lies 8 meV per atom above another structure of this formula, one from OQMD in space group P-62m."]}, "run_times": {"this_property": ["r²SCAN single point with electric field gradients, 2 runs (6 atoms): 15 s (2,304 k-points) and 25 s (4,480 k-points) on 16 vCPUs."]}}